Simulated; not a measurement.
{"formula": "Hf2Fe3Pt", "space_group": "P6_3/mmc", "property": "magnetocrystalline anisotropy and orbital moments", "method": {"name": "r²SCAN with spin–orbit coupling, in the projected form, by second variation, summed by tetrahedra, without the spins' canting", "program": "dft", "known_error": "On 20 ferromagnetic metals in our tests, given their measured structures and orders, it had the measured easy direction for 16 and the anisotropy constant within a factor of two for 10, but another order can reverse its sign. r²SCAN has no unique form for spins that can tilt. On 60 random magnets with small cells, in the DFT code but with smearing, older PAW data and coarser k-meshes, the spin–orbit part in its multicollinear form, which we trust less, differed from the projected form's by a median of 21%, and had the other sign for 6."}, "notes": ["The anisotropy is for 0 K, and includes the dipolar energy. We haven't tested the orbital moments against measurements.", "The remaining notes are on the crystal's structure and ground state.", "r²SCAN puts the magnetic metals Cr, Fe and Co too low in energy beside many of their compounds, so one that has been made can seem unstable, most of all where that element is among its competing phases.", "r²SCAN can give a metal moments that are too large, or that the real one lacks, and can choose the wrong order."], "caution": "Some of these results are doubtful; see the notes after them.", "structure": {"cell": {"a": 5.012, "c": 8.379}, "sites": [["Hf", "4f", "1/3", "2/3", 0.0646], ["Fe", "6h", 0.8255, 0.651, 0.25], ["Pt", "2a", 0, 0, 0]], "relaxed_in": "r²SCAN", "starting_structure": "a calculated one from the Alexandria database"}, "values": {"anisotropy_constant_MJ_per_m3": -2.75, "anisotropy_energy_meV_per_magnetic_atom": -0.52, "easy_plane_at_right_angles_to": "c", "direction_is_clear_of_the_k_point_error": true, "orbital_moments_μB": {"spins along c": {"Hf": -0.012, "Fe": 0.057}, "spins along a": {"Hf": -0.018, "Fe": 0.069}}}, "ground_state": {"method": "r²SCAN", "program": "dft", "energy_above_hull_meV_per_atom": 84, "magnetic_order": "antiferromagnetic"}, "notes_on_the_results": {"notes": ["In the calculated order, spins are parallel out to 4.34 Å, and opposed in all of the Fe–Fe pairs at 4.46 Å and in none at 5.01 Å. The real crystal's pattern can be another.", "Spin–orbit coupling is added to the collinear state by second variation. In r²SCAN the spin moments within atomic spheres are Hf ±0.16, Fe ±2.63 μB.", "The spins lie in the plane at right angles to c. Along c they cost 0.52 meV per magnetic atom more, so K = −2.75 MJ/m³, to within about 0.11 from the k-points and how they are summed.", "In meV per magnetic atom, the energy along a less that along c is made of −0.370 from spin–orbit coupling in second variation with smearing, −0.042 from removing the smearing and −0.109 from the dipolar fields between the atoms (without a sample's shape). Half the change in each element's spin–orbit energy is Hf +0.353, Fe +0.389, Pt −1.135. That splits what two elements cause together equally between them, and would add up to the first part if second order were exact.", "Orbital moments are means over a site's atoms, projected on orthogonalised (Löwdin) atomic orbitals, in second variation, and positive where parallel to the atom's spin.", "The elements' parts nearly cancel, so second variation may be far off a self-consistent result.", "The dipolar part is summed over the spin density of the run without spin–orbit coupling. It leaves out each atom's field on itself, taking an atom to be all the points that lie nearest to it.", "In its projected form, r²SCAN sees the spin density only along the direction that is being tested, so a tilt of the spins away from that direction has no exchange field. Symmetry lets the spins cant when they lie along some of these directions. The projected form leaves out the energy of that canting, which can exceed the whole anisotropy, and reverse its sign.", "The finest k-mesh has 8,640 points. The directions' energies are summed on it by tetrahedra, which have no smearing but converge more slowly with the k-mesh. The density, the spin and orbital moments and the elements' shares have a Gaussian smearing of 0.1 eV. The PAW data and the cutoff, of 627 eV, are the defaults of the DFT code."]}, "run_times": {"this_property": ["r²SCAN single point (12 atoms, 320 k-points, spin-polarised): 43 s on 8 vCPUs (Intel Xeon).", "NumPy and SciPy, dipolar sum over the spin density: 6 s on 8 vCPUs (Intel Xeon).", "r²SCAN single point with force-theorem magnetic anisotropy, continued from the converged state, 2 runs (12 atoms, 320 k-points, spin-polarised): 7.1 min (2,560-point k-mesh for the non-self-consistent bands) and 14 min (8,640-point k-mesh for the non-self-consistent bands) on 8 vCPUs (Intel Xeon).", "Together these used 2.9 vCPU-hours."]}}